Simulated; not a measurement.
{"material": "amorphous SiO₂/largely crystalline HfO₂ with an oxide layer of 75% Gd and 25% Li", "family": "dipole layers between amorphous silica and largely crystalline hafnia", "design": {"dopant": "Gd", "codopant": "Li", "share": 25}, "added_cations_1e14_per_cm2": {"Gd": 5.44, "Li": 1.81}, "method": "Learned potentials made this structure. NEP89 quenched the two films, and PET-MAD relaxed them, and then, with every mass set to 25 u, melted the middle of the stack at 5000 K, held it at 3200 K for 4.5 ps, cooled it to 1400 K in 9 ps and then to 100 K, and relaxed it. r²SCAN in VASP at 420 eV (PAW, Γ point, dipole correction) then relaxed it for up to 12 steps, towards 0.12 eV/Å. Atoms tagged 0 stayed where the potentials put them, and those tagged 2 moved as one body. A threshold shift is the vacuum step of a blank, which is the same stack with a layer of HfO₂, less this stack's. The learned potential is poor for open 4f shells, so it melted Y in place of Gd, and only the DFT relaxation tells the two apart. There Gd is trivalent, with its 4f electrons held in the core, so their levels are left out of the gap. Our DFT code has no PAW file of Eu, Gd or Yb with 4f in the core, so VASP calculated these cells. The undoped ones are our DFT code's.", "check_against_measurements": "This method missed its check: for six elements, differences between mean shifts were 0.32 V off, where 0.25 was allowed and predicting no change gives 0.44. That supports a large change's direction, and not its size. The other quantities are unchecked. Measured with Gd alone, in other stacks: about −0.35 V from a cap of unknown dose, though +0.11 V without the gate's silicon overlayer (Caraveo-Frescas et al., Applied Physics Letters, 2012). No measured shift was compared for Li.", "limits": "There is no silicon channel, gate metal or fixed charge, and the layer was put at the interface by hand. The potentials have no explicit long-range electrostatics. PET-MAD's energies favour large dipoles more than r²SCAN's do, so it probably exaggerates differences between layers. The slab's free faces can set its gap. The melt's height is fixed by an assumed volume for each oxide, which the added thickness mostly repeats.", "note": "This is one small glass. Its step scatters from glass to glass by 0.6 to 1.2 V, depending on the layer, so only the mean of many is a prediction. A state's shares are of its weight inside VASP's PAW spheres, and another division would give other shares.", "zero_of_the_shifts": "The blank only adds HfO₂ to HfO₂, which should shift nothing, yet its vacuum step lies 0.26 ± 0.05 V from that of the stack with no layer, for an unknown cause. So the zero of these shifts is unsure by about that much, and those from the blank were mostly more negative than the measured ones.", "threshold_shift_of_all_cells_V": {"mean": -0.629, "standard_error": 0.085, "cells": 126, "mean_from_the_stack_with_no_layer": -0.366}, "r2SCAN": {"vacuum_step_hafnia_less_silica_eV": -1.235, "slab_gap_eV": 4.061, "highest_filled_state_shares": {"O": 0.97, "Si": 0.03, "Hf": 0.0, "Li": 0.0, "Gd": 0.0}, "lowest_empty_state_shares": {"O": 0.15, "Si": 0.0, "Hf": 0.85, "Li": 0.0, "Gd": 0.0}, "threshold_shift_V": -0.461, "largest_force_left_eV_per_angstrom": 0.089, "dopants": {"Gd": {"effective_coordination_number": 4.58, "oxygen_bond_angstrom": 2.243, "share_of_its_oxygens_on_Si": 0.4, "share_of_its_oxygens_on_Hf": 0.6}, "Li": {"effective_coordination_number": 2.94, "oxygen_bond_angstrom": 1.95, "share_of_its_oxygens_on_Si": 0.5, "share_of_its_oxygens_on_Hf": 0.33}}, "Si_O_Si_bridges": 43, "oxygens_on_one_Si": 10, "O_O_bonds": 0}, "structure_from_the_learned_potentials": {"cell_angstrom": [10.5, 10.5, 29.0], "elements": "O O O O O Si Si O O O O O O O Si O O Si O O O Si Si Si Si O O Si O O O Si O Si O O O O O O O Si O O O Si O Si O O Si Si O O Si O Si O O Si Si O O O Si O Si O O Si O Si O O O O Hf Hf O Hf Hf O O O O O O O O Hf O O Hf Hf O Hf O Hf Hf O O O Hf O Hf Hf O Hf O Hf O O O O Hf O Hf Hf O Hf O Hf O Hf O O O O O O O O O O O O O O O Hf Hf Hf O O O O O O Li O O Li Gd O O Gd Gd Gd Gd O O Gd", "tags": "000100001100000111100001011101001111100100100110101111101101001110011110211212212211111222212122211111211222112122121222111211122212112221212112111111111111111111", "positions_angstrom": [[8.595, 2.858, 5.304], [7.49, 2.323, 7.615], [4.572, 2.184, 7.899], [3.665, 4.821, 9.765], [8.938, 7.068, 8.556], [7.246, 3.088, 6.206], [4.482, 1.883, 6.31], [7.182, 4.684, 6.488], [10.108, 0.9, 18.17], [5.077, 0.229, 9.469], [0.291, 10.341, 7.969], [3.583, 8.041, 5.853], [9.866, 8.601, 6.263], [5.073, 6.066, 6.417], [10.054, 2.414, 5.907], [10.284, 4.165, 11.627], [1.089, 6.305, 12.78], [4.603, 1.808, 9.431], [3.074, 1.852, 9.949], [5.875, 2.416, 5.626], [7.478, 7.368, 6.454], [3.532, 6.531, 6.457], [8.811, 2.454, 8.537], [5.982, 7.058, 9.926], [6.568, 6.095, 6.991], [8.718, 3.773, 9.509], [3.002, 9.863, 10.723], [3.369, 3.105, 12.927], [2.935, 6.519, 7.977], [2.066, 3.877, 12.317], [10.207, 0.818, 5.569], [3.209, 9.513, 6.44], [4.576, 4.056, 12.314], [1.941, 0.285, 15.663], [0.938, 0.982, 11.365], [3.368, 1.549, 12.434], [9.007, 1.141, 9.475], [2.65, 5.409, 5.643], [6.499, 6.269, 8.612], [5.49, 2.992, 10.154], [4.184, 0.282, 6.065], [2.167, 3.931, 6.184], [1.32, 5.571, 10.129], [8.343, 9.506, 8.082], [10.048, 2.59, 7.517], [8.764, 7.587, 10.086], [7.631, 2.81, 19.78], [9.527, 10.202, 8.979], [8.908, 6.162, 10.918], [0.786, 3.398, 5.481], [4.867, 4.394, 10.747], [2.472, 0.892, 11.154], [9.639, 8.994, 10.167], [4.736, 8.064, 9.736], [1.137, 5.1, 11.739], [2.064, 4.099, 7.818], [3.978, 9.493, 9.475], [5.737, 5.802, 10.965], [1.741, 9.798, 5.845], [8.863, 4.513, 10.945], [8.673, 8.107, 7.287], [3.147, 9.31, 8.043], [1.156, 9.351, 15.953], [9.064, 0.308, 15.39], [9.925, 1.599, 15.035], [3.262, 2.797, 5.779], [2.335, 5.307, 8.889], [7.215, 7.965, 10.48], [9.312, 2.375, 13.69], [7.788, 2.997, 13.422], [0.98, 1.192, 14.691], [0.245, 10.005, 6.379], [3.838, 2.733, 23.629], [4.88, 2.712, 19.997], [2.326, 2.578, 19.455], [1.396, 2.732, 23.689], [8.695, 1.001, 19.59], [2.545, 4.482, 23.264], [9.046, 7.981, 21.675], [0.84, 9.665, 18.158], [10.457, 6.231, 22.165], [9.086, 9.737, 23.625], [4.828, 4.564, 18.194], [4.926, 6.327, 20.011], [2.401, 6.111, 19.763], [4.876, 9.718, 20.018], [2.167, 4.452, 17.75], [9.086, 2.736, 23.628], [6.644, 2.734, 23.682], [2.544, 0.981, 23.263], [6.325, 0.984, 21.864], [7.32, 7.999, 17.94], [7.791, 4.483, 23.256], [3.426, 4.384, 19.584], [1.396, 9.73, 23.688], [10.459, 2.733, 22.159], [9.048, 0.99, 21.671], [0.698, 2.652, 18.116], [3.571, 0.953, 19.592], [7.605, 9.738, 19.756], [1.98, 7.884, 18.071], [10.09, 4.465, 18.113], [2.545, 7.98, 23.265], [2.362, 9.847, 19.536], [0.955, 6.147, 18.227], [5.207, 6.234, 22.155], [6.321, 4.484, 21.865], [7.792, 7.983, 23.257], [9.842, 8.278, 17.827], [6.134, 2.729, 18.243], [3.798, 0.984, 21.677], [10.062, 2.795, 16.18], [6.645, 6.234, 23.681], [3.838, 9.736, 23.635], [8.752, 8.035, 19.555], [3.796, 7.988, 21.678], [3.466, 7.947, 19.563], [7.794, 0.984, 23.255], [1.073, 0.983, 21.873], [10.46, 9.731, 22.158], [10.19, 6.327, 19.9], [8.709, 4.514, 19.602], [1.888, 0.963, 17.213], [5.207, 2.733, 22.156], [7.666, 4.254, 14.498], [10.182, 2.741, 19.962], [7.624, 6.255, 19.759], [1.071, 4.484, 21.878], [1.398, 6.231, 23.696], [3.841, 6.234, 23.632], [10.191, 9.634, 20.015], [6.646, 9.734, 23.683], [4.768, 8.001, 18.031], [3.416, 0.033, 15.144], [9.042, 4.489, 21.672], [3.794, 4.488, 21.675], [9.086, 6.233, 23.636], [8.25, 7.008, 14.991], [1.073, 7.978, 21.876], [6.101, 9.783, 18.25], [5.207, 9.734, 22.159], [6.134, 6.286, 18.281], [0.362, 6.134, 16.226], [6.323, 7.985, 21.866], [6.276, 9.757, 16.175], [7.301, 1.033, 18.045], [3.283, 6.512, 15.226], [3.565, 3.135, 14.516], [0.222, 2.338, 12.245], [7.462, 4.565, 17.843], [5.568, 2.909, 16.352], [4.388, 7.761, 16.183], [8.351, 8.91, 16.082], [4.776, 0.941, 18.021], [7.786, 3.846, 11.988], [6.583, 6.076, 14.216], [1.431, 7.25, 14.742], [9.056, 4.861, 16.135], [3.93, 4.579, 16.106], [5.752, 6.097, 16.157], [6.661, 1.911, 13.638], [5.302, 1.139, 15.18]]}, "structure_after_r2SCAN": {"cell_angstrom": [10.5, 10.5, 29.0], "elements": "O O O O O Si Si O O O O O O O Si O O Si O O O Si Si Si Si O O Si O O O Si O Si O O O O O O O Si O O O Si O Si O O Si Si O O Si O Si O O Si Si O O O Si O Si O O Si O Si O O O O Hf Hf O Hf Hf O O O O O O O O Hf O O Hf Hf O Hf O Hf Hf O O O Hf O Hf Hf O Hf O Hf O O O O Hf O Hf Hf O Hf O Hf O Hf O O O O O O O O O O O O O O O Hf Hf Hf O O O O O O Li O O Li Gd O O Gd Gd Gd Gd O O Gd", "tags": "000100001100000111100001011101001111100100100110101111101101001110011110211212212211111222212122211111211222112122121222111211122212112221212112111111111111111111", "positions_angstrom": [[8.595, 2.858, 5.304], [7.49, 2.323, 7.615], [4.572, 2.184, 7.899], [3.627, 4.86, 9.802], [8.938, 7.068, 8.556], [7.246, 3.088, 6.206], [4.482, 1.883, 6.31], [7.182, 4.684, 6.488], [9.801, 0.936, 17.806], [5.036, 0.208, 9.495], [0.291, 10.341, 7.969], [3.583, 8.041, 5.853], [9.866, 8.601, 6.263], [5.073, 6.066, 6.417], [10.054, 2.414, 5.907], [10.149, 4.113, 11.576], [0.94, 6.289, 12.592], [4.522, 1.771, 9.417], [2.952, 1.745, 9.799], [5.875, 2.416, 5.626], [7.478, 7.368, 6.454], [3.532, 6.531, 6.457], [8.811, 2.454, 8.537], [5.964, 7.054, 9.919], [6.568, 6.095, 6.991], [8.703, 3.826, 9.403], [2.944, 9.793, 10.708], [3.2, 3.075, 12.783], [2.935, 6.519, 7.977], [1.978, 3.848, 12.065], [10.207, 0.818, 5.569], [3.209, 9.513, 6.44], [4.463, 4.097, 12.345], [1.596, 0.326, 15.334], [0.825, 0.874, 11.229], [3.287, 1.537, 12.26], [8.991, 1.143, 9.473], [2.65, 5.409, 5.643], [6.499, 6.269, 8.612], [5.35, 2.961, 10.2], [4.184, 0.282, 6.065], [2.167, 3.931, 6.184], [1.208, 5.544, 10.015], [8.343, 9.506, 8.082], [10.048, 2.59, 7.517], [8.745, 7.594, 10.08], [7.291, 2.828, 19.372], [9.527, 10.202, 8.979], [8.858, 6.162, 10.892], [0.786, 3.398, 5.481], [4.811, 4.395, 10.772], [2.364, 0.823, 11.038], [9.623, 8.993, 10.171], [4.707, 8.037, 9.741], [0.997, 5.06, 11.599], [2.064, 4.099, 7.818], [3.949, 9.463, 9.477], [5.687, 5.815, 10.995], [1.741, 9.798, 5.845], [8.763, 4.521, 10.857], [8.673, 8.107, 7.287], [3.147, 9.31, 8.043], [0.743, 9.443, 15.664], [8.714, 0.334, 15.103], [9.59, 1.604, 14.739], [3.262, 2.797, 5.779], [2.335, 5.307, 8.889], [7.19, 7.966, 10.466], [8.974, 2.331, 13.381], [7.455, 2.946, 13.135], [0.642, 1.224, 14.338], [0.245, 10.005, 6.379], [3.443, 2.763, 23.205], [4.521, 2.717, 19.586], [1.986, 2.611, 19.07], [1.002, 2.762, 23.266], [8.342, 1.025, 19.172], [2.151, 4.512, 22.84], [8.651, 8.011, 21.252], [0.484, 9.687, 17.806], [10.062, 6.261, 21.742], [8.692, 9.766, 23.202], [4.526, 4.582, 17.843], [4.56, 6.358, 19.612], [2.056, 6.146, 19.362], [4.52, 9.758, 19.602], [1.849, 4.497, 17.387], [8.691, 2.766, 23.204], [6.25, 2.764, 23.259], [2.15, 1.011, 22.839], [5.931, 1.014, 21.441], [6.998, 8.006, 17.565], [7.397, 4.513, 22.833], [3.079, 4.416, 19.186], [1.001, 9.76, 23.264], [10.064, 2.763, 21.736], [8.654, 1.02, 21.248], [0.372, 2.698, 17.748], [3.227, 0.987, 19.157], [7.26, 9.759, 19.339], [1.652, 7.921, 17.684], [9.787, 4.521, 17.74], [2.15, 8.01, 22.842], [2.019, 9.886, 19.128], [0.617, 6.196, 17.863], [4.812, 6.264, 21.732], [5.927, 4.514, 21.442], [7.398, 8.012, 22.834], [9.532, 8.241, 17.466], [5.812, 2.756, 17.857], [3.403, 1.014, 21.254], [9.76, 2.825, 15.842], [6.251, 6.264, 23.257], [3.444, 9.766, 23.211], [8.397, 8.042, 19.162], [3.402, 8.018, 21.255], [3.126, 7.98, 19.147], [7.4, 1.014, 22.831], [0.679, 1.012, 21.45], [10.066, 9.761, 21.735], [9.83, 6.36, 19.522], [8.373, 4.535, 19.193], [1.587, 1.046, 16.855], [4.813, 2.763, 21.733], [7.302, 4.185, 14.208], [9.82, 2.782, 19.559], [7.277, 6.27, 19.376], [0.677, 4.514, 21.454], [1.003, 6.261, 23.272], [3.446, 6.264, 23.208], [9.822, 9.654, 19.613], [6.251, 9.764, 23.26], [4.45, 8.019, 17.646], [3.038, -0.053, 14.796], [8.648, 4.519, 21.249], [3.399, 4.517, 21.252], [8.692, 6.263, 23.213], [7.924, 6.945, 14.558], [0.679, 8.008, 21.453], [5.766, 9.792, 17.868], [4.812, 9.764, 21.736], [5.812, 6.302, 17.907], [0.133, 6.186, 15.844], [5.928, 8.014, 21.443], [5.917, 9.675, 15.797], [6.964, 1.047, 17.638], [3.142, 6.602, 14.81], [3.194, 3.024, 14.366], [0.019, 2.195, 12.125], [7.149, 4.589, 17.473], [5.301, 2.947, 15.979], [4.332, 7.865, 15.74], [8.043, 8.853, 15.68], [4.453, 0.952, 17.589], [7.569, 3.854, 11.739], [6.204, 6.001, 13.789], [1.262, 7.412, 14.45], [8.755, 4.935, 15.742], [3.61, 4.646, 15.782], [5.502, 6.113, 15.822], [6.313, 1.864, 13.264], [4.951, 1.104, 14.87]]}, "run_times": ["melt and quench of 2 cells with the learned potential PET-MAD, 64 runs (162 atoms): 2,185 to 7,418 s each on 4 vCPUs (AMD EPYC, Intel Xeon).", "r²SCAN relaxation in VASP, 126 runs (162 atoms): 1,263 to 5,955 s each on 16 vCPUs (AMD EPYC, Intel Xeon).", "HSE06 single point in VASP, 4 runs (162 atoms): 1,555 to 2,656 s each on 16 vCPUs (AMD EPYC)."]}